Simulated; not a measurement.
{"formula": "Tl3MnV2F9", "space_group": "P-3m1", "property": "refractive index and optical absorption", "method": {"name": "r²SCAN+U by independent particles, moved to HSE06's gap, without excitons, local fields, phonons or spin–orbit coupling", "program": "dft", "known_error": "We have no test on magnets, and in our tests on 54 other crystals with direct gaps over 1.2 eV, it missed the refractive index measured below the gap by 3% on average."}, "notes": ["In a magnet one shift for all transitions is crude, and those within an ion's own shell, which colour many such crystals, are missing. Its magnetic order, with its orbitals, has less symmetry than the given structure, and so adds to any difference between polarisations. Domains, or warmth, would average that part out. If p, d or f levels of Tl form a band edge, spin–orbit coupling mixes them, which can brighten a weak or forbidden transition, though not one that parity forbids.", "Spin–orbit coupling, which is left out, narrows the band gap by an estimated 0.20 eV, and may move the onsets by as much.", "HSE06 can hold up moments and open a false gap in a compound that is really a metal, as many with one d electron or a mixed valence are.", "The onsets share the error of HSE06's gap. In our tests on 44 magnetic insulators of 3d metals, HSE06 missed the measured gap, mostly an edge of absorption, by 0.7 eV on average, and was usually too wide.", "The remaining notes are on the crystal's structure and ground state.", "In our tests on five chlorides and bromides, the gap in r²SCAN with a U was up to 1.5 eV too narrow. We have tested no fluoride, whose gap may be several eV too narrow.", "With spin–orbit coupling a gap in r²SCAN+U is usually too narrow, so it needn't be nearer the real one than the gap without.", "r²SCAN+U can choose the wrong magnetic order, or give one to a crystal that really has none."], "caution": "The crystal's structure or ground state is in some doubt; see the notes after the results.", "structure": {"cell": {"a": 5.951, "c": 7.289}, "sites": [["Tl", "1a", 0, 0, 0], ["Tl", "2d", "1/3", "2/3", 0.3316], ["Mn", "1b", 0, 0, 0.5], ["V", "2d", "1/3", "2/3", 0.835], ["F", "3e", 0.5, 0, 0], ["F", "6i", 0.1678, 0.8322, 0.6686]], "relaxed_in": "r²SCAN+U (U = 1.7 eV on Mn and 1 eV on V)", "starting_structure": "a calculated one from the Alexandria database"}, "values": {"refractive_index_at_long_wavelengths": 1.8, "electronic_permittivity": 3.26, "refractive_index_at_589_nm": 1.84, "birefringence_at_long_wavelengths": 0.001, "birefringence_at_589_nm": 0.001, "abbe_number": null, "onset_of_direct_absorption_at_1_per_μm_eV": 3.46, "onset_above_band_gap_eV": 1.13, "onset_of_direct_absorption_at_10_per_μm_eV": 5.66, "direct_absorption_at_589_nm_per_μm": 0, "efficiency_of_an_ideal_solar_cell_0.5_μm_thick_by_direct_absorption_percent": 3.6}, "ground_state": {"method": "r²SCAN+U", "program": "dft", "energy_above_hull_meV_per_atom": 1, "magnetic_order": "ferrimagnetic", "kind_of_order_is_decided_in_this_method": false}, "notes_on_the_results": {"notes": ["Every transition is moved up by 0.88 eV, which makes the least direct gap 2.34 eV, as in HSE06. That is also its band gap, to within 0.02 eV.", "The transition across r²SCAN+U's least direct gap, at L, is forbidden or nearly so: its Kane energy 2|p|²/m is under 0.01 eV. No transition at that point up to 3.0 eV higher has a mean Kane energy of 1 eV.", "Direct absorption that is under 1 per μm, but can still matter in a thick piece, begins at the least direct gap of 2.34 eV.", "The polarisations' onsets lie close together: their spread, from where one reaches 1 per μm to where all do, is 0.03 eV.", "Up to 9 eV, the mean ε₂, smoothed by 0.1 eV, has peaks of 0.31 at 4.6 eV and 3.8 at 7.3 eV.", "The mean index rises by 0.0335 from 656 to 486 nm, for an Abbe number of 25.2, which doesn't count, since the crystal absorbs at or near those wavelengths.", "Sunlight (AM1.5G) offers 8.5 mA/cm² above the band gap of 2.33 eV, of which a film 500 nm thick on a mirror, with no reflection at its front, absorbs 2.0. With only the radiative loss of a perfect absorber with that gap, a film's efficiency would be 3.6%.", "The remaining notes are on the crystal's structure and ground state.", "The magnetic order is undecided, since the lowest states are too close to rank with confidence.", "In rougher runs, whose k-points may differ, another magnetic order lies only 0.2 meV per Mn or V atom above the one that is given, and has a gap in r²SCAN+U that is about 0.3 eV narrower."]}, "run_times": {"this_property": ["HSE06 single point with band energies (15 atoms, 36 k-points, bands at 3 k-points, spin-polarised): 76 s on 16 vCPUs (Intel Xeon).", "r²SCAN+U single point with independent-particle optics (15 atoms, 288 k-points, 137 bands, k·p interpolation between the k-points, spin-polarised): 1.7 min on 16 vCPUs (Intel Xeon).", "r²SCAN+U single point with independent-particle optics (15 atoms, 288 k-points, 1 k-point for the optics, 35 empty bands, spin-polarised): 27 s on 16 vCPUs (AMD EPYC).", "Together these used 55 vCPU-minutes."]}}